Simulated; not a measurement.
{"material": "Mo(110) on CoSi(001) (FeSi structure)", "family": "metal films on silicides and a germanide", "design": {"metal": "Mo(110)", "substrate": "CoSi(001)"}, "interface": "Mo(110) on CoSi(001) (FeSi structure)", "metal_structure": "bcc", "model": "A clean film on a clean face, at 0 K. It is strained to a common cell with at least six of its atoms to a layer, and never to a smaller one or a multiple of that, even where the two lattices match, so it usually meets the face at many different sites. The work of adhesion is the work to part them, or twice the metal's surface energy if that is less. The contact angle follows from it by the Young–Dupré equation.", "method": "r²SCAN+rVV10 with PAW at 450 eV, in the DFT code. The learned potential PET-MAD searched for the face's reconstruction and the film's placing, and DFT relaxed the lowest that it found, with the ceramic's lower half held and the film's outer layers rigid. There is no dipole correction. Each material's crystal and surface energy, and an insulator's band edges, were calculated once beforehand, and aren't among this design's timed runs.", "check_against_measurements": {"summary": "No measurement of wetting was found for these crystals, so the values are unchecked. On insulating oxides and halides, the same method's changes were 0.73 J/m² off, against 0.84 for predicting none.", "properties": {}}, "work_of_adhesion_J_per_m2": 4.63, "work_to_part_J_per_m2": 4.63, "work_to_part_before_sides_relax_J_per_m2": 4.87, "work_to_part_by_PET_MAD_J_per_m2": 4.04, "contact_angle_degrees": 68, "metal_surface_energy_J_per_m2": 3.37, "ceramic_surface_energy_mean_of_both_faces_J_per_m2": 2.4, "first_layer_above_highest_ceramic_atom_angstrom": 2.03, "first_layer_to_nearest_ceramic_atom": {"Mo–Co": {"least_angstrom": 2.45, "mean_angstrom": 2.64}, "Mo–Si": {"least_angstrom": 2.5, "mean_angstrom": 2.64}}, "in_the_top_angstrom_of_a_cell_of_the_bare_face": "2 Si and 2 Co", "area_angstrom2": 95.7, "film_principal_strains": [-0.0057, -0.0157], "angle_as_laid_between_film_shortest_in_plane_bond_and_face_shortest_repeat_degrees": 35.5, "k_mesh": [6, 1, 1], "crystals": ["CoSi is indexed in P213, with a = 4.376 Å, as DFT relaxed it. It started from the Crystallography Open Database's entry 1010036, which PET-MAD relaxed first."], "structure_relaxed_by_PET_MAD": {"cell_angstrom": [[4.376, 0.0, 0.0], [0.0, 21.878, 0.0], [0.0, 0.0, 27.075]], "elements": ["Co", "Co", "Co", "Co", "Co", "Si", "Si", "Si", "Si", "Si", "Si", "Si", "Si", "Si", "Si", "Co", "Co", "Co", "Co", "Co", "Co", "Co", "Co", "Co", "Co", "Si", "Si", "Si", "Si", "Si", "Si", "Si", "Si", "Si", "Si", "Co", "Co", "Co", "Co", "Co", "Co", "Co", "Co", "Co", "Co", "Si", "Si", "Si", "Si", "Si", "Si", "Si", "Si", "Si", "Si", "Co", "Co", "Co", "Co", "Co", "Co", "Co", "Co", "Co", "Co", "Si", "Si", "Si", "Si", "Si", "Si", "Si", "Si", "Si", "Si", "Co", "Co", "Co", "Co", "Co", "Mo", "Mo", "Mo", "Mo", "Mo", "Mo", "Mo", "Mo", "Mo", "Mo", "Mo", "Mo", "Mo", "Mo", "Mo", "Mo", "Mo", "Mo", "Mo", "Mo", "Mo", "Mo", "Mo", "Mo", "Mo", "Mo", "Mo", "Mo", "Mo", "Mo", "Mo", "Mo", "Mo", "Mo", "Mo", "Mo", "Mo", "Mo", "Mo", "Mo", "Mo", "Mo", "Mo", "Mo", "Mo", "Mo", "Mo", "Mo", "Mo", "Mo", "Mo", "Mo", "Mo", "Mo", "Mo", "Mo"], "positions_angstrom": [[3.882, 2.608, 5.547], [3.882, 6.984, 5.547], [3.882, 11.359, 5.547], [3.882, 15.735, 5.547], [3.882, 20.111, 5.547], [1.685, 1.8, 5.5], [1.685, 6.176, 5.5], [1.685, 10.552, 5.5], [1.685, 14.927, 5.5], [1.685, 19.303, 5.5], [3.946, 0.416, 6.126], [3.946, 4.792, 6.126], [3.946, 9.167, 6.126], [3.946, 13.543, 6.126], [3.946, 17.918, 6.126], [1.721, 3.952, 6.346], [1.721, 8.328, 6.346], [1.721, 12.703, 6.346], [1.721, 17.079, 6.346], [1.721, 21.454, 6.346], [2.627, 1.715, 7.622], [2.627, 6.091, 7.622], [2.627, 10.467, 7.622], [2.627, 14.842, 7.622], [2.627, 19.218, 7.622], [0.401, 2.591, 7.635], [0.401, 6.967, 7.635], [0.401, 11.342, 7.635], [0.401, 15.718, 7.635], [0.401, 20.094, 7.635], [2.598, 3.966, 8.458], [2.598, 8.342, 8.458], [2.598, 12.717, 8.458], [2.598, 17.093, 8.458], [2.598, 21.468, 8.458], [0.456, 0.456, 8.503], [0.456, 4.831, 8.503], [0.456, 9.207, 8.503], [0.456, 13.583, 8.503], [0.456, 17.958, 8.503], [3.909, 2.646, 9.77], [3.909, 7.022, 9.772], [3.909, 11.398, 9.779], [3.916, 15.776, 9.757], [3.898, 20.15, 9.765], [1.766, 1.763, 9.842], [1.772, 6.138, 9.856], [1.771, 10.519, 9.852], [1.774, 14.892, 9.841], [1.766, 19.267, 9.847], [3.934, 0.4, 10.618], [3.979, 4.78, 10.643], [3.951, 9.165, 10.634], [3.965, 13.542, 10.628], [3.988, 17.915, 10.633], [1.739, 3.884, 10.686], [1.714, 8.271, 10.676], [1.725, 12.648, 10.69], [1.746, 17.01, 10.659], [1.686, 21.387, 10.688], [2.652, 1.708, 11.97], [2.685, 6.102, 11.995], [2.67, 10.494, 12.004], [2.689, 14.886, 11.974], [2.674, 19.231, 11.966], [0.458, 2.591, 12.145], [0.425, 6.967, 12.183], [0.469, 11.347, 12.184], [0.461, 15.737, 12.18], [0.416, 20.104, 12.243], [2.722, 3.923, 12.794], [2.61, 8.327, 12.789], [2.663, 12.748, 12.784], [2.724, 17.072, 12.758], [2.561, 21.42, 12.795], [0.4, 0.447, 12.784], [0.53, 4.793, 12.807], [0.44, 9.155, 12.806], [0.48, 13.576, 12.796], [0.537, 17.922, 12.762], [3.767, 2.313, 14.666], [5.908, 3.863, 15.019], [3.672, 5.445, 14.84], [5.913, 6.957, 14.691], [3.785, 8.522, 15.031], [6.041, 10.091, 14.803], [3.824, 11.592, 14.688], [5.952, 13.192, 15.038], [3.701, 14.758, 14.76], [5.89, 16.29, 14.807], [3.744, 17.932, 14.945], [6.002, 19.476, 14.736], [3.854, 21.039, 14.915], [6.035, 0.779, 14.889], [3.808, 0.724, 17.067], [5.965, 2.282, 17.083], [3.749, 3.853, 17.114], [5.917, 5.416, 17.093], [3.747, 6.957, 17.086], [5.961, 8.538, 17.11], [3.797, 10.092, 17.095], [5.98, 11.632, 17.072], [3.771, 13.221, 17.094], [5.93, 14.778, 17.099], [3.74, 16.331, 17.068], [5.939, 17.912, 17.076], [3.786, 19.471, 17.09], [5.993, 21.036, 17.09], [3.768, 2.282, 19.353], [5.956, 3.844, 19.353], [3.768, 5.407, 19.353], [5.956, 6.97, 19.353], [3.768, 8.532, 19.353], [5.956, 10.095, 19.353], [3.768, 11.658, 19.353], [5.956, 13.221, 19.353], [3.768, 14.783, 19.353], [5.956, 16.346, 19.353], [3.768, 17.909, 19.353], [5.956, 19.472, 19.353], [3.768, 21.034, 19.353], [5.956, 0.719, 19.353], [3.768, 0.719, 21.575], [5.956, 2.282, 21.575], [3.768, 3.844, 21.575], [5.956, 5.407, 21.575], [3.768, 6.97, 21.575], [5.956, 8.532, 21.575], [3.768, 10.095, 21.575], [5.956, 11.658, 21.575], [3.768, 13.221, 21.575], [5.956, 14.783, 21.575], [3.768, 16.346, 21.575], [5.956, 17.909, 21.575], [3.768, 19.472, 21.575], [5.956, 21.034, 21.575]]}, "structure_relaxed_by_DFT": {"cell_angstrom": [[4.376, 0.0, 0.0], [0.0, 21.878, 0.0], [0.0, 0.0, 27.075]], "elements": ["Co", "Co", "Co", "Co", "Co", "Si", "Si", "Si", "Si", "Si", "Si", "Si", "Si", "Si", "Si", "Co", "Co", "Co", "Co", "Co", "Co", "Co", "Co", "Co", "Co", "Si", "Si", "Si", "Si", "Si", "Si", "Si", "Si", "Si", "Si", "Co", "Co", "Co", "Co", "Co", "Co", "Co", "Co", "Co", "Co", "Si", "Si", "Si", "Si", "Si", "Si", "Si", "Si", "Si", "Si", "Co", "Co", "Co", "Co", "Co", "Co", "Co", "Co", "Co", "Co", "Si", "Si", "Si", "Si", "Si", "Si", "Si", "Si", "Si", "Si", "Co", "Co", "Co", "Co", "Co", "Mo", "Mo", "Mo", "Mo", "Mo", "Mo", "Mo", "Mo", "Mo", "Mo", "Mo", "Mo", "Mo", "Mo", "Mo", "Mo", "Mo", "Mo", "Mo", "Mo", "Mo", "Mo", "Mo", "Mo", "Mo", "Mo", "Mo", "Mo", "Mo", "Mo", "Mo", "Mo", "Mo", "Mo", "Mo", "Mo", "Mo", "Mo", "Mo", "Mo", "Mo", "Mo", "Mo", "Mo", "Mo", "Mo", "Mo", "Mo", "Mo", "Mo", "Mo", "Mo", "Mo", "Mo", "Mo", "Mo"], "positions_angstrom": [[3.882, 2.608, 5.547], [3.882, 6.984, 5.547], [3.882, 11.359, 5.547], [3.882, 15.735, 5.547], [3.882, 20.111, 5.547], [1.685, 1.8, 5.5], [1.685, 6.176, 5.5], [1.685, 10.552, 5.5], [1.685, 14.927, 5.5], [1.685, 19.303, 5.5], [3.946, 0.416, 6.126], [3.946, 4.792, 6.126], [3.946, 9.167, 6.126], [3.946, 13.543, 6.126], [3.946, 17.918, 6.126], [1.721, 3.952, 6.346], [1.721, 8.328, 6.346], [1.721, 12.703, 6.346], [1.721, 17.079, 6.346], [1.721, 21.454, 6.346], [2.627, 1.715, 7.622], [2.627, 6.091, 7.622], [2.627, 10.467, 7.622], [2.627, 14.842, 7.622], [2.627, 19.218, 7.622], [0.401, 2.591, 7.635], [0.401, 6.967, 7.635], [0.401, 11.342, 7.635], [0.401, 15.718, 7.635], [0.401, 20.094, 7.635], [2.598, 3.966, 8.458], [2.598, 8.342, 8.458], [2.598, 12.717, 8.458], [2.598, 17.093, 8.458], [2.598, 21.468, 8.458], [0.456, 0.456, 8.503], [0.456, 4.831, 8.503], [0.456, 9.207, 8.503], [0.456, 13.583, 8.503], [0.456, 17.958, 8.503], [3.91, 2.642, 9.785], [3.91, 7.02, 9.788], [3.913, 11.395, 9.796], [3.92, 15.772, 9.773], [3.908, 20.147, 9.793], [1.759, 1.772, 9.85], [1.764, 6.146, 9.864], [1.766, 10.525, 9.862], [1.771, 14.899, 9.844], [1.762, 19.276, 9.859], [3.928, 0.412, 10.621], [3.976, 4.782, 10.641], [3.943, 9.168, 10.632], [3.961, 13.537, 10.627], [3.98, 17.915, 10.629], [1.743, 3.895, 10.687], [1.706, 8.286, 10.68], [1.726, 12.662, 10.69], [1.743, 17.023, 10.666], [1.688, 21.412, 10.688], [2.648, 1.711, 11.994], [2.687, 6.106, 11.994], [2.664, 10.492, 12.013], [2.695, 14.876, 11.978], [2.67, 19.227, 11.981], [0.452, 2.594, 12.15], [0.416, 6.981, 12.206], [0.463, 11.358, 12.197], [0.46, 15.738, 12.176], [0.413, 20.101, 12.212], [2.723, 3.933, 12.79], [2.613, 8.32, 12.773], [2.661, 12.734, 12.775], [2.736, 17.056, 12.747], [2.559, 21.417, 12.791], [0.404, 0.444, 12.784], [0.534, 4.803, 12.793], [0.442, 9.173, 12.801], [0.488, 13.588, 12.793], [0.545, 17.925, 12.758], [3.779, 2.288, 14.669], [5.908, 3.84, 14.995], [3.706, 5.442, 14.826], [5.922, 6.938, 14.696], [3.781, 8.506, 14.992], [6.018, 10.107, 14.804], [3.827, 11.593, 14.697], [5.96, 13.194, 15.005], [3.72, 14.758, 14.759], [5.887, 16.294, 14.799], [3.726, 17.941, 14.905], [5.968, 19.478, 14.732], [3.833, 21.027, 14.906], [6.018, 0.796, 14.87], [3.802, 0.729, 17.057], [5.962, 2.277, 17.092], [3.745, 3.845, 17.092], [5.927, 5.421, 17.078], [3.754, 6.957, 17.084], [5.957, 8.532, 17.091], [3.785, 10.1, 17.078], [5.975, 11.637, 17.076], [3.778, 13.221, 17.087], [5.934, 14.791, 17.088], [3.735, 16.337, 17.062], [5.92, 17.921, 17.063], [3.769, 19.47, 17.088], [5.982, 21.032, 17.08], [3.767, 2.281, 19.316], [5.955, 3.844, 19.316], [3.767, 5.406, 19.316], [5.955, 6.969, 19.316], [3.767, 8.532, 19.316], [5.955, 10.094, 19.316], [3.767, 11.657, 19.316], [5.955, 13.22, 19.316], [3.767, 14.783, 19.316], [5.955, 16.345, 19.316], [3.767, 17.908, 19.316], [5.955, 19.471, 19.316], [3.767, 21.034, 19.316], [5.955, 0.718, 19.316], [3.767, 0.718, 21.539], [5.955, 2.281, 21.539], [3.767, 3.844, 21.539], [5.955, 5.406, 21.539], [3.767, 6.969, 21.539], [5.955, 8.532, 21.539], [3.767, 10.094, 21.539], [5.955, 11.657, 21.539], [3.767, 13.22, 21.539], [5.955, 14.783, 21.539], [3.767, 16.345, 21.539], [5.955, 17.908, 21.539], [3.767, 19.471, 21.539], [5.955, 21.034, 21.539]]}, "run_times": ["search of a film's placings with PET-MAD (136 atoms): 82 s on 16 vCPUs (Intel Xeon).", "r²SCAN+rVV10 relaxation of a slab, 5 runs (56 to 136 atoms): 36 to 183 s each on 16 vCPUs (AMD EPYC, Intel Xeon)."]}